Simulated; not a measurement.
{"formula": "KLaP2S6", "space_group": "P2_1/c", "property": "phonon spectrum", "method": {"name": "harmonic phonons by finite displacements in r²SCAN", "program": "The DFT code for the forces and phonopy 4.13 for the interpolation, with our own scripts for the force constants and sums", "known_error": "In our tests of r²SCAN on insulators without moments, the highest optical frequency at Γ, without any longitudinal shift, was typically 1.3% from the measured one (91 crystals) and the entropy at 298 K 1.2% (62), with nine in ten within about 6 and 4%, but one soft polar mode was 30% too low."}, "notes": ["The force constants are from frozen waves at 8 distinct wavevectors, on a superlattice that is at least 15 Å across.", "The LO–TO splitting is from Born charges and ε∞ found by perturbation theory with r²SCAN.", "The optical frequencies at Γ are without the shift of the longitudinal modes.", "The sums over the modes are given whether or not the crystal survives to each temperature, and leave out anharmonicity and thermal expansion.", "An instability between the calculated wavevectors could be missed, as could a weak one to a uniform strain.", "The Debye temperature is that of a Debye spectrum with the same mean frequency, and can lie far from the usual one, which rests on the sound waves.", "The dispersion's lines are in the reciprocal axes of the conventional cell, and run from Γ up to the wave that doubles the primitive cell. A point with * is interpolated, which is least sure for the lowest branches, and can make a real mode imaginary. At ζ = 0 the longitudinal modes have their shift for that direction. Only the lowest and the highest modes are listed, and … stands for the rest.", "Wavevectors q are in the reciprocal axes of the conventional cell.", "The remaining notes are on the crystal's structure and ground state.", "The gap in r²SCAN is typically 20 to 30% too narrow, by our tests."], "structure": {"cell": {"a": 12.103, "b": 7.608, "c": 11.451, "beta": 109.74}, "sites": [["K", "4e", 0.1293, 0.0949, 0.3736], ["La", "4e", 0.3505, 0.607, 0.5965], ["P", "4e", 0.2097, 0.6179, 0.2658], ["P", "4e", 0.3286, 0.1, 0.754], ["S", "4e", 0.1145, 0.5239, 0.3645], ["S", "4e", 0.1297, 0.7011, 0.0904], ["S", "4e", 0.2255, 0.2147, 0.1443], ["S", "4e", 0.323, 0.6932, 0.8604], ["S", "4e", 0.4099, 0.1833, 0.931], ["S", "4e", 0.4452, 0.5171, 0.1846]], "relaxed_in": "r²SCAN", "starting_structure": "a measured one from the Crystallography Open Database"}, "values": {"has_imaginary_modes": false, "highest_frequency_cm-1": 644, "optical_frequencies_at_gamma_cm-1": [48, 55, 55, 60, 63, 68, 68, 77, 78, 78, 79, 80, 87, 88, 88, 90, 92, 94, 95, 99, 100, 100, 103, 108, 108, 109, 111, 112, 112, 117, 117, 118, 119, 119, 121, 124, 126, 128, 132, 132, 133, 133, 134, 144, 144, 146, 148, 150, 151, 161, 163, 164, 166, 166, 173, 174, 176, 189, 194, 196, 196, 198, 202, 204, 206, 208, 212, 214, 221, 234, 236, 239, 241, 242, 244, 246, 251, 258, 261, 262, 262, 271, 273, 276, 277, 286, 287, 289, 290, 381, 383, 384, 384, 448, 448, 449, 449, 552, 555, 556, 557, 566, 568, 568, 572, 578, 585, 586, 588, 591, 592, 600, 600, 627, 627, 634, 643], "highest_longitudinal_frequency_at_gamma_cm-1": 644, "frequencies_at_zone_boundary_cm-1": {"q = (1/2, 0, 0)": [18, 21, 34, 44, 47, 60, 61, 65, 71, 75, 75, 77, 79, 80, 82, 82, 83, 87, 89, 90, 91, 94, 100, 100, 101, 101, 104, 104, 109, 111, 112, 115, 115, 118, 118, 119, 125, 127, 127, 127, 128, 131, 132, 133, 135, 136, 144, 145, 147, 149, 149, 156, 160, 163, 164, 165, 167, 173, 174, 176, 189, 195, 195, 196, 199, 201, 204, 206, 208, 212, 213, 221, 234, 237, 241, 241, 242, 245, 246, 252, 260, 260, 261, 262, 271, 273, 276, 278, 286, 288, 289, 294, 381, 383, 384, 385, 448, 448, 449, 451, 552, 556, 556, 557, 567, 568, 568, 571, 580, 584, 585, 588, 594, 600, 601, 601, 627, 629, 634, 642], "q = (0, 0, 1/2)": [31, 31, 39, 39, 56, 56, 58, 58, 72, 72, 77, 77, 78, 78, 82, 82, 86, 86, 91, 91, 95, 95, 97, 97, 101, 101, 107, 107, 109, 109, 111, 111, 113, 113, 116, 116, 125, 125, 127, 127, 131, 131, 135, 135, 143, 143, 144, 144, 148, 148, 153, 153, 162, 162, 165, 165, 171, 171, 173, 173, 192, 192, 196, 196, 200, 200, 206, 206, 210, 210, 218, 218, 236, 236, 239, 239, 243, 243, 252, 252, 261, 261, 262, 262, 274, 274, 276, 276, 286, 286, 291, 291, 382, 382, 384, 384, 448, 448, 449, 449, 553, 553, 557, 557, 567, 567, 572, 572, 582, 582, 587, 587, 595, 595, 601, 601, 631, 631, 642, 642], "q = (1/2, 0, 1/2)": [37, 37, 42, 42, 54, 54, 56, 56, 72, 72, 76, 76, 80, 80, 83, 83, 85, 85, 89, 89, 96, 96, 98, 98, 101, 101, 104, 104, 108, 108, 110, 110, 117, 117, 118, 118, 122, 122, 126, 126, 132, 132, 133, 133, 141, 141, 146, 146, 146, 146, 155, 155, 164, 164, 164, 164, 171, 171, 173, 173, 192, 192, 196, 196, 200, 200, 205, 205, 210, 210, 218, 218, 236, 236, 240, 240, 242, 242, 251, 251, 261, 261, 262, 262, 274, 274, 275, 275, 286, 286, 292, 292, 382, 382, 384, 384, 448, 448, 451, 451, 553, 553, 557, 557, 567, 567, 572, 572, 582, 582, 586, 586, 592, 592, 604, 604, 631, 631, 641, 641], "q = (1/2, 1/2, 1/2)": [43, 43, 53, 53, 59, 59, 63, 63, 67, 67, 71, 71, 72, 72, 78, 78, 87, 87, 89, 89, 95, 95, 100, 100, 103, 103, 105, 105, 110, 110, 111, 111, 115, 115, 117, 117, 124, 124, 126, 126, 131, 131, 131, 131, 139, 139, 142, 142, 145, 145, 155, 155, 166, 166, 166, 166, 173, 173, 176, 176, 193, 193, 195, 195, 200, 200, 201, 201, 213, 213, 214, 214, 236, 236, 240, 240, 243, 243, 247, 247, 261, 261, 264, 264, 274, 274, 275, 275, 288, 288, 292, 292, 383, 383, 384, 384, 449, 449, 450, 450, 554, 554, 557, 557, 568, 568, 571, 571, 585, 585, 586, 586, 597, 597, 601, 601, 632, 632, 636, 636], "q = (0, 1/2, 1/2)": [44, 44, 56, 56, 57, 57, 64, 64, 67, 67, 71, 71, 75, 75, 78, 78, 85, 85, 89, 89, 92, 92, 98, 98, 101, 101, 107, 107, 111, 111, 113, 113, 114, 114, 117, 117, 124, 124, 127, 127, 130, 130, 132, 132, 139, 139, 143, 143, 148, 148, 152, 152, 165, 165, 167, 167, 173, 173, 176, 176, 193, 193, 195, 195, 200, 200, 201, 201, 211, 211, 215, 215, 236, 236, 240, 240, 243, 243, 246, 246, 261, 261, 263, 263, 274, 274, 275, 275, 289, 289, 292, 292, 383, 383, 384, 384, 449, 449, 450, 450, 554, 554, 556, 556, 568, 568, 571, 571, 584, 584, 586, 586, 599, 599, 599, 599, 632, 632, 636, 636], "q = (0, 1/2, 0)": [46, 46, 55, 55, 61, 61, 64, 64, 67, 67, 71, 71, 75, 75, 78, 78, 82, 82, 87, 87, 95, 95, 96, 96, 101, 101, 105, 105, 110, 110, 113, 113, 115, 115, 119, 119, 123, 123, 127, 127, 130, 130, 130, 130, 138, 138, 142, 142, 148, 148, 156, 156, 165, 165, 167, 167, 171, 171, 178, 178, 191, 191, 198, 198, 200, 200, 201, 201, 212, 212, 216, 216, 236, 236, 239, 239, 243, 243, 247, 247, 260, 260, 264, 264, 271, 271, 278, 278, 289, 289, 293, 293, 383, 383, 384, 384, 449, 449, 452, 452, 554, 554, 558, 558, 568, 568, 571, 571, 580, 580, 590, 590, 597, 597, 601, 601, 628, 628, 637, 637], "q = (1/2, 1/2, 0)": [47, 47, 56, 56, 58, 58, 67, 67, 68, 68, 70, 70, 74, 74, 79, 79, 84, 84, 88, 88, 93, 93, 96, 96, 101, 101, 103, 103, 108, 108, 110, 110, 113, 113, 121, 121, 123, 123, 126, 126, 131, 131, 133, 133, 139, 139, 143, 143, 150, 150, 153, 153, 164, 164, 168, 168, 171, 171, 177, 177, 191, 191, 198, 198, 199, 199, 201, 201, 211, 211, 216, 216, 237, 237, 239, 239, 242, 242, 248, 248, 260, 260, 264, 264, 271, 271, 277, 277, 289, 289, 293, 293, 383, 383, 384, 384, 449, 449, 451, 451, 554, 554, 558, 558, 568, 568, 570, 570, 582, 582, 589, 589, 598, 598, 600, 600, 628, 628, 637, 637]}, "dispersion_cm-1": {"(ζ, 0, 0)": {"ζ = 0": [0, 0, 0, 48, 55, 55, 60, 63, 68, 68, 77, 78, 78, 79, 80, 88, 88, "…", 601, 627, 629, 634, 643], "ζ = 1/4*": [12, 15, 23, 46, 51, 58, 60, 64, 69, 72, 76, 76, 79, 79, 81, 86, "…", 601, 627, 629, 634, 643], "ζ = 1/2": [18, 21, 34, 44, 47, 60, 61, 65, 71, 75, 75, 77, 79, 80, 82, "…", 601, 627, 629, 634, 642]}, "(0, ζ, 0)": {"ζ = 0": [0, 0, 0, 48, 55, 55, 60, 63, 68, 69, 77, 78, 78, 79, 80, 87, 88, "…", 600, 627, 627, 637, 643], "ζ = 1/4*": [22, 31, 39, 55, 58, 61, 64, 65, 66, 70, 70, 72, 76, 76, 78, 83, "…", 601, 628, 628, 637, 641], "ζ = 1/2": [46, 46, 55, 55, 61, 61, 64, 64, 67, 67, 71, 71, 75, 75, 78, 78, 82, 82, 87, 87, 95, 95, 96, 96, 101, 101, 105, 105, 110, 110, "…", 590, 590, 597, 597, 601, 601, 628, 628, 637, 637]}, "(0, 0, ζ)": {"ζ = 0": [0, 0, 0, 48, 55, 55, 60, 63, 68, 68, 77, 78, 79, 80, 80, 88, 88, "…", 600, 627, 634, 641, 643], "ζ = 1/4*": [15, 20, 34, 47, 51, 53, 57, 64, 65, 74, 77, 78, 78, 80, 81, "…", 602, 628, 633, 641, 642], "ζ = 1/2": [31, 31, 39, 39, 56, 56, 58, 58, 72, 72, 77, 77, 78, 78, 83, 83, 87, 87, 91, 91, 95, 95, 97, 97, 101, 101, 107, 107, 109, 109, "…", 587, 587, 595, 595, 601, 601, 631, 631, 642, 642]}}, "density_of_states": {"bin_width_cm-1": 40, "percent_of_modes": [1, 11, 17, 14, 11, 9, 11, 3, 0, 3, 0, 3, 0, 3, 9, 4, 0]}, "mean_frequency_cm-1": 245, "mean_frequency_by_element_cm-1": {"K": 101, "La": 99, "P": 418, "S": 235}, "debye_temperature_of_the_mean_frequency_K": 470, "widest_gap_cm-1": 99, "branch_groups": [{"branches": 60, "range_cm-1": [0, 178], "kinetic_energy_percent": {"S": 53, "K": 20, "La": 19}}, {"branches": 12, "range_cm-1": [189, 222], "kinetic_energy_percent": {"S": 92}}, {"branches": 8, "range_cm-1": [234, 252], "kinetic_energy_percent": {"S": 87, "P": 11}}, {"branches": 4, "range_cm-1": [258, 264], "kinetic_energy_percent": {"S": 80, "P": 20}}, {"branches": 8, "range_cm-1": [271, 300], "kinetic_energy_percent": {"S": 71, "P": 28}}, {"branches": 4, "range_cm-1": [381, 385], "kinetic_energy_percent": {"S": 80, "P": 20}}, {"branches": 4, "range_cm-1": [448, 453], "kinetic_energy_percent": {"S": 78, "P": 22}}, {"branches": 4, "range_cm-1": [552, 558], "kinetic_energy_percent": {"P": 74, "S": 26}}, {"branches": 4, "range_cm-1": [566, 572], "kinetic_energy_percent": {"P": 64, "S": 36}}, {"branches": 8, "range_cm-1": [578, 608], "kinetic_energy_percent": {"P": 63, "S": 37}}, {"branches": 4, "range_cm-1": [627, 644], "kinetic_energy_percent": {"P": 63, "S": 37}}], "zero_point_energy_meV_per_atom": 45.5, "vibrational_free_energy_meV_per_atom": {"50 K": 45, "100 K": 42, "200 K": 25, "298 K": -1, "600 K": -120, "1000 K": -336}, "vibrational_entropy_J_per_K_mol_atoms": {"50 K": 3.4, "100 K": 10.0, "200 K": 21.2, "298 K": 29.3, "600 K": 45.3, "1000 K": 57.7}, "isochoric_heat_capacity_J_per_K_mol_atoms": {"50 K": 6.4, "100 K": 13.0, "200 K": 18.9, "298 K": 21.5, "600 K": 23.9, "1000 K": 24.6}, "isochoric_specific_heat_at_298_K_J_per_g_K": 0.498, "mean_on_site_force_constant_N_per_m": {"K": 26, "La": 99, "P": 393, "S": 146}, "rms_displacement_along_one_axis_at_298_K_Å": {"K": 0.16, "La": 0.107, "P": 0.104, "S": 0.123}, "rms_displacement_along_one_axis_at_0_K_Å": {"K": 0.069, "La": 0.039, "P": 0.048, "S": 0.058}, "rms_displacement_by_axis_at_298_K_Å": {"K": {"a": 0.164, "b": 0.159, "c": 0.155}, "La": {"a": 0.111, "b": 0.108, "c": 0.1}, "P": {"a": 0.107, "b": 0.105, "c": 0.099}, "S": {"a": 0.125, "b": 0.127, "c": 0.117}}}, "ground_state": {"method": "r²SCAN", "program": "dft", "energy_above_hull_meV_per_atom": 0, "magnetic_order": "none"}, "notes_on_the_results": {"notes": ["The zone's boundary is listed only where a wave doubles the cell. The softest mode there has 44% of its kinetic energy on S, 34% on La and 15% on P, and moves the atoms mostly along b."]}, "run_times": {"this_property": ["r²SCAN single point, 273 runs: from 8 s (40 atoms, 16 k-points) to 94 s (80 atoms, 8 k-points) on 16 vCPUs, summing to 3.2 h.", "r²SCAN DFPT permittivity and Born charges with their ground state (40 atoms, 12 k-points, further k-points of its own for the field's response): 85 s on 16 vCPUs (Intel Xeon).", "phonopy, phonon spectrum and thermal properties from given force constants (40 atoms): 9 s on 4 vCPUs (AMD EPYC).", "phonopy, phonon density of states from given force constants (40 atoms): 3 s on 4 vCPUs (AMD EPYC).", "phonopy, phonon dispersion from given force constants (40 atoms): 2 s on 4 vCPUs (AMD EPYC).", "Together these used 51 vCPU-hours."]}}